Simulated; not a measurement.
{"formula": "Cu3CoF8", "space_group": "P1", "property": "Bader charges", "method": {"name": "r²SCAN+U (U = 3 eV on Cu and 2.3 eV on Co), with Bader's analysis of the density", "program": "our DFT code", "known_error": "In our tests on over 100 crystals, our DFT code's and VASP's mean charges of an element differed by 0.01 e in the median, and by about 0.3 e at most, in perchlorates, where our DFT code's match a calculation with all the electrons."}, "notes": ["Sites are numbered by element in the order of the structure's list, and are given only where an element's atoms differ by 0.05 e or more.", "A Bader charge is not an oxidation state: in a salt it's usually smaller, and in an alloy it also counts how the atoms share the space.", "Our own script averages the atoms' charges, and gives any maximum of the density on a bond between two like atoms of a non-metal or metalloid to those atoms.", "The remaining notes are on the crystal's structure and ground state.", "In our tests on five chlorides and bromides, the gap in r²SCAN with a U was up to 1.5 eV too narrow. We have tested no fluoride, whose gap may be several eV too narrow.", "r²SCAN+U can choose the wrong magnetic order, or give one to a crystal that really has none.", "Where Cu is beyond divalent, the gap and the moments can be false: r²SCAN with a U gave both to LaCuO₃, whose films are paramagnetic metals (Wang et al., arXiv:2504.07369, 2025).", "With a U, an order of the d orbitals can distort a crystal far more than it really does."], "caution": "The crystal's structure or ground state is in some doubt; see the notes after the results.", "values": {"mean_charges_e": {"Cu": 1.46, "Co": 1.57, "F": -0.74}, "charges_of_unlike_sites_e": {"F1": -0.72, "F2": -0.79, "F3": -0.73, "F4": -0.75, "F5": -0.77, "F6": -0.73, "F7": -0.74, "F8": -0.73}, "mean_basin_volumes_Å3": {"Cu": 9.5, "Co": 9.2, "F": 14.3}}, "structure": {"cell": {"a": 3.958, "b": 6.569, "c": 6.639, "alpha": 107.49, "beta": 104.08, "gamma": 90.36}, "sites": [["Cu", "1a", 0, 0, 0], ["Cu", "1a", 0.0695, 0.5926, 0.1876], ["Cu", "1a", 0.7242, 0.5887, 0.5873], ["Co", "1a", 0.6605, 0.9955, 0.3952], ["F", "1a", 0.015, 0.2852, 0.0268], ["F", "1a", 0.135, 0.9567, 0.3432], ["F", "1a", 0.1874, 0.5698, 0.4784], ["F", "1a", 0.5249, 0.0104, 0.0771], ["F", "1a", 0.5966, 0.6592, 0.247], ["F", "1a", 0.7065, 0.302, 0.5455], ["F", "1a", 0.7493, 0.8909, 0.6607], ["F", "1a", 0.9687, 0.6862, 0.9328]], "relaxed_in": "r²SCAN+U (U = 3 eV on Cu and 2.3 eV on Co)", "starting_structure": "a calculated one from the Alexandria database"}, "ground_state": {"method": "r²SCAN+U", "program": "our DFT code", "energy_above_hull_meV_per_atom": 84, "magnetic_order": "antiferromagnetic"}, "notes_on_the_results": {"notes": ["The basins leave out 5% of the cell, where the density is under 0.001 electrons per bohr³.", "The remaining notes are on the crystal's structure and ground state.", "The crystal's relaxation began in space group Cm with 12 atoms in the primitive cell, and didn't keep that symmetry."]}, "run_times": {"this_property": ["Our DFT code, r²SCAN+U single point with Bader charges (24 atoms, 150 k-points, spin-polarised): 2.1 min on 16 vCPUs (AMD EPYC)."]}}